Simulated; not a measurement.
{"formula": "LiAu", "space_group": "Pm-3m", "property": "plasma frequency and Fermi velocity", "method": {"name": "r²SCAN", "program": "The DFT code and BoltzTraP2 26.3.1", "known_error": "In our tests on 28 metals, its plasma frequencies missed the measured ones by 13% in the median and were mostly too high, most of all in the magnets Fe and FeSn, at 1.7 and 2.6 times the measured."}, "notes": ["BoltzTraP2 interpolated the bands from 231 irreducible k-points. The sums over the Fermi surface are at 300 K, without spin–orbit coupling. The plasma frequency is Drude's, unscreened. All electrons are taken to have one mean free path λ, which isn't calculated. Correlations that make electrons heavier are left out."], "structure": {"cell": {"a": 3.093}, "sites": [["Li", "1a", 0, 0, 0], ["Au", "1b", 0.5, 0.5, 0.5]], "relaxed_in": "r²SCAN", "starting_structure": "a calculated one from the Materials Project"}, "values": {"plasma_frequency_eV": 7.76, "rms_fermi_velocity_1e5_m_per_s": 12.3, "resistivity_times_mean_free_path_1e-16_ohm_m2": 10.6}, "ground_state": {"method": "r²SCAN", "program": "dft", "energy_above_hull_meV_per_atom": 0, "magnetic_order": "none"}, "notes_on_the_results": {"notes": ["On their own k-mesh, these sums have 0.22 states per eV and atom at the Fermi level."]}, "run_times": {"this_property": ["r²SCAN single point with band energies, 3 runs (2 atoms, 1,458 k-points): from 5 s (bands at 110 k-points) to 9 s (bands at 320 k-points) on 4 vCPUs (Intel Xeon), summing to 19 s.", "BoltzTraP2, band interpolation and Boltzmann transport, 2 runs (2 atoms, 2 bands): 4 s (110 irreducible k-points) and 4 s (231 irreducible k-points) on 4 vCPUs (AMD EPYC).", "Together these used 1.8 vCPU-minutes."]}}